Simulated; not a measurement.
{"formula": "CdIn4Sb4Se", "space_group": "R3m", "property": "effective masses", "method": {"name": "HSE06 with spin–orbit coupling and without phonons, as the bare bands' conductivity masses, averaged over each edge's carriers at 300 K", "program": "dft"}, "caution": "Some of these results are doubtful; see the notes after them.", "values": {"electron_mass_mₑ": 0.029, "electron_mass_in_the_lightest_direction_mₑ": 0.024, "electron_mass_in_the_heaviest_direction_mₑ": 0.047, "electron_density_of_states_mass_mₑ": 0.023, "effective_density_of_conduction_states_at_300_K_per_cm3": 9e+16, "hole_mass_mₑ": 0.14, "hole_mass_in_the_lightest_direction_mₑ": 0.092, "hole_mass_in_the_heaviest_direction_mₑ": 2.6, "hole_density_of_states_mass_mₑ": 0.24, "effective_density_of_valence_states_at_300_K_per_cm3": 2.9e+18}, "structure": {"cell": {"a": 4.57, "c": 55.59}, "sites": [["Cd", "3a", 0, 0, 0], ["In", "3a", 0, 0, 0.1983], ["In", "3a", 0, 0, 0.3957], ["In", "3a", 0, 0, 0.5997], ["In", "3a", 0, 0, 0.7968], ["Sb", "3a", 0, 0, 0.1473], ["Sb", "3a", 0, 0, 0.5487], ["Sb", "3a", 0, 0, 0.7458], ["Sb", "3a", 0, 0, 0.9501], ["Se", "3a", 0, 0, 0.3484]], "relaxed_in": "r²SCAN+rVV10", "starting_structure": "a calculated one, made by putting other elements into a structure from the Materials Project or the Crystallography Open Database and relaxing it with the learned potential PET-OMat"}, "ground_state": {"method": "r²SCAN+rVV10", "program": "dft", "energy_above_hull_meV_per_atom": 18, "magnetic_order": "none"}, "notes_on_the_results": {"notes": ["Electrons at 300 K, from the DFT code's levels in HSE06, with spin–orbit coupling. The sums are on a k-mesh of 470,400 points, calculated only where there are carriers. HSE06's levels were found at 94 distinct points, and give a gap of 0.07 eV. The electrons lie in one valley at Γ.", "Over all their valleys, the conductivity mass is 0.024 mₑ in the ab plane and 0.047 along c, with a harmonic mean of 0.029. The density-of-states mass is 0.023 mₑ, and so the complexity factor is 0.7, which is that mass over the conductivity mass's harmonic mean in all three directions, both unrounded, to the power 3/2. Among the calculated states within 0.1 eV of the edge, the next band lies at least 0.63 eV higher at the same wavevector. At the centre of the edge's valley, the two are 0.73 eV apart.", "By our limits, HSE06 was made self-consistent on a thinned k-mesh here. In our tests such a mesh left light masses up to 7% off where the direct gap was under 0.8 eV.", "The least direct gap is only 0.07 eV. Light masses often go nearly as that gap, and then share HSE06's error in it. Their mean at 300 K can be well above the mass at the edge itself.", "Holes at 300 K, from the DFT code's levels in HSE06, with spin–orbit coupling. The sums are on a k-mesh of 242,208 points, calculated only where there are carriers. HSE06's levels were found at 496 distinct points, and give a gap of 0.07 eV. The holes lie in one valley at Γ. The valley that holds the edge is spread out in k, with states within 26 meV of the edge up to 0.17 Å⁻¹ from it.", "Over all their valleys, the conductivity mass is 0.092 mₑ in the ab plane and 2.60 along c, with a harmonic mean of 0.14. The density-of-states mass is 0.24 mₑ, and so the complexity factor is 2.3, which is that mass over the conductivity mass's harmonic mean in all three directions, both unrounded, to the power 3/2. Among the calculated states within 0.1 eV of the edge, the next band lies at least 0.23 eV lower at the same wavevector. At the centre of the edge's valley, the two are 0.28 eV apart.", "The remaining notes are on the crystal's structure and ground state.", "In r²SCAN+rVV10, a gap as narrow as this crystal's is often half the real one, or less."], "on_the_method": {"known_error": "We have no test on so narrow a gap, and in our tests on 15 crystals without moments and with gaps over 1 eV, HSE06's electron masses were typically 10% from the measured ones, while holes' are less sure."}}, "run_times": {"this_property": ["HSE06 single point (10 atoms, 49 k-points): 23 s on 16 vCPUs (AMD EPYC).", "HSE06 single point with band energies, 2 runs (10 atoms, 49 k-points, bands at 3 k-points): 39 to 46 s each on 16 vCPUs (AMD EPYC).", "r²SCAN single point with band energies, 2 runs (10 atoms, 25 k-points, bands at 59 k-points): 36 to 37 s each on 4 vCPUs (AMD EPYC).", "r²SCAN+SOC single point with band energies, 4 runs (10 atoms, 25 k-points): from 29 s (bands at 29 k-points) to 45 s (bands at 30 k-points) on 32 vCPUs (AMD EPYC), summing to 2.6 min.", "HSE06+SOC single point with band energies, 85 runs (10 atoms, 25 k-points): from 3.3 min (bands at 2 k-points) to 13 min (bands at 8 k-points) on 32 vCPUs, summing to 11 h.", "Together these used 365 vCPU-hours."]}}